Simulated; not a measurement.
{"title": "PF₃ breaking its P–F bond, on bare InAs(110)", "sort": "an etchant's dissociation", "process": "chemical etching, by neutral molecules or atoms in a vacuum, with no ions, light or solvent", "equation": "the surface + PF₃(g) → F (on 1 In) + PF₂ (on 1 As)", "notation": "A star marks an atom that is bound to the rest of the solid, a dot a dangling bond, and (g) one molecule or atom in the gas.", "surface": "bare InAs(110).", "molecules": ["PF₃, phosphorus trifluoride"], "series": [{"series": "A molecule breaks one of its bonds on a bare surface (the surface: bare InAs(110))", "what_changes": "the etchant", "here": "PF₃"}, {"series": "A molecule breaks one of its bonds on a bare surface (the etchant: PF₃)", "what_changes": "the surface and its site", "here": "bare InAs(110)"}], "method": {"slab": "The slab was cut from the bulk crystal, with 5 atomic layers and a bare, relaxed back. The lowest 2 are held. For this record DFT relaxed all but the 24 held atoms of the slab's 60 (In₃₀As₃₀), in a periodic cell of 12.90 by 12.16 Å at 90° (1.57 nm²) that is 25 Å high. The cell's sides and the held atoms' places were set beforehand, with our DFT code, another plane-wave PAW code.", "dft": "Plane-wave PAW DFT in VASP 6.6.1, with a cutoff of 500 eV, a 2×2 mesh of k-points shifted from Γ by 0.5 and 0.5 of a step, Gaussian smearing of 0.01 eV and a dipole correction. Each gas is one molecule in a box, at the same cutoff. The PAW datasets are VASP's As_GW, As_d, F_GW_new, In_d and P_h, whose projectors are applied in real space on slabs. Of an element's two, the one with the d shell as valence is for its atoms in the bonds that the search named, those that leave, those bound to N, O or F before the step, and a gas's. Structures were converged on r²SCAN+rVV10's own forces, to 0.03 eV/Å unless a doubt says otherwise, by our optimiser, in which a learned potential only chooses the next point. Each energy is then a single point from a fresh start, with its total moment held at a whole number. Where a closed shell on a slab had orbitals that polarise easily, or a narrow gap, a start with opposed moments was tried too, and a triplet if that won, if the gap was narrow or, in r²SCAN+rVV10, if one atom had filled and empty levels close together. A molecule with a small gap was tried at other total moments. Other methods began from r²SCAN+rVV10's moments, and on a slab kept an open shell's total. The lowest state is given, and that search can miss a lower one. The values in HSE06-D3(BJ), rev-vdW-DF2 and RPBE are such single points on r²SCAN+rVV10's structures, and not those methods' own minima or saddles. RPBE has no dispersion term, so can put a state that dispersion binds, as it does a large adsorbed molecule, far too high. Short launches in RPBE start each run, seed its spins, and print the charges of r²SCAN+rVV10's orbitals, which they then hold still. Their energies and forces, of which VASP can warn, aren't used. HSE06's exact exchange is on VASP's coarser grid (PRECFOCK = Fast), which by an estimate puts about 1% of such cases off by 0.02 to 0.05 eV, or over 10% of a small value.", "search": "Paths were searched with the potential PET-MAD (PET-MAD-S 1.6, learned from r²SCAN without spin), with D3(BJ) added. From 3 choices of reacting atoms it relaxed 112 poses with the bonds half made, tried to climb from 20 of them to saddles, and drove the bonds from 10 other starts, and found 25 paths, repeats included. The choices were of these sorts: with only F drawn to In; with F drawn to In and P to As; with F drawn to In and P to In. 7 of the lowest paths were then tried in DFT. The record gives one that runs downhill from the gas if there is one, and otherwise the lowest, preferring those without side reactions. Each saddle has a negative curvature in DFT, and was followed down on both sides. A lower path, or another reaction altogether, may exist. Any barrier between the gas and the path's start wasn't searched for in DFT. Beside those counts, a second search from 40 new starts, with another learned potential, offered DFT two further paths. The path that is given came from it. The lowest product was sought from poses of the whole gas, and then by 201 relaxations in another learned potential, with the fragments set down at random sites or as in like cases' products. DFT relaxed 4 of the forms that those searches gave. The times that are listed leave out those searches' runs on the potentials.", "zero_point_terms": "They are harmonic, from the vibrations of 8 atoms at and around the reacting bonds, with all the others held. DFT's are from central differences of 0.03 Å, which soften the turning of an X–H, so that a free H₂'s or HF's reads up to about 200i cm⁻¹. "}, "known_errors": ["This sort of step hasn't been checked against measurements. Where 17 saddles from the same search were set against experiments, mostly for small molecules on silicon and metals, r²SCAN+rVV10's energy from the gas was off by 0.38 eV on average (70% of their mean size), and too low in 16. These checks, and any counts of repeated searches, are from calculations in our DFT code, another code. The quickest 26 of 28 steps that were searched afresh in both codes had the same sort of outcome, though in one a search found only a part of the path. Their r²SCAN+rVV10 barriers and other energies differed by a mean 0.018 eV (under 2%), and by at most 0.05 eV but for two reaction energies (0.13 and 0.28 eV), whose searches probably found different products. The other 2 weren't compared.", "In a random 44 steps with a whole barrier, a harder search from another seed moved that by a mean 0.04 eV (3%), and lowered no highest saddle by over 0.05 eV, but in two it found only a barrier 0.3 or 0.5 eV (5 or 48%) higher. Of eight with a partial or stray path, it lowered one by 1.05 eV (75% of those barriers' mean). Of 11 with no barrier, it gave a saddle in one. ", "Energies are electronic ones, extrapolated to no smearing, with no zero-point, thermal or entropy terms and no spin–orbit coupling. They hold for this slab and coverage, and the slab's size wasn't varied for this case.", "The usual search tries only some starts, at nearby pairs of sites, so for a dissociation it can miss a much easier route, such as an attack from another side or by a farther atom."], "doubts": ["Some of these results are doubtful; see the notes after them."], "reacting_bonds": {"mechanism_searched": "One P–F bond parts. The halves were drawn towards open atoms of the surface, but are free to end anywhere, or to part further.", "site_and_mechanism": "with only F drawn to In", "bonds_to_break": ["F62–P61"], "pairs_that_the_search_drew_together": ["In49–F62"]}, "outcome": "One saddle was found on the path. The lowest product found with no other bond of the gas parted is another form of F (on 1 In) + PF₂ (on 1 As).", "values": [{"quantity": "barrier", "definition": "The energy of the saddle less that of the path's start.", "eV": {"r²SCAN+rVV10": 0.68, "HSE06-D3(BJ)": 0.74, "rev-vdW-DF2": 0.56, "RPBE": 0.73}, "agreement": "The slab's 3 methods with dispersion span 0.18 eV, or 26% of r²SCAN+rVV10's value.", "zero_point_term_to_add_eV": {"r²SCAN+rVV10": -0.04}}, {"quantity": "saddle's energy from the gas", "definition": "The energy of the saddle less that of the reactants apart. It's negative where the saddle lies below the gas's level.", "eV": {"r²SCAN+rVV10": 0.24, "HSE06-D3(BJ)": 0.26, "rev-vdW-DF2": 0.26, "RPBE": 0.84}, "agreement": "The slab's 3 methods with dispersion agree on the sign, and span 0.02 eV, or 8% of r²SCAN+rVV10's value. RPBE, without dispersion, has the same sign as r²SCAN+rVV10.", "zero_point_term_to_add_eV": {"r²SCAN+rVV10": -0.01}}, {"quantity": "reverse barrier", "definition": "The energy of the saddle less that of the path's end.", "eV": {"r²SCAN+rVV10": 0.2, "HSE06-D3(BJ)": 0.18, "rev-vdW-DF2": 0.22, "RPBE": 0.25}, "agreement": "The slab's 3 methods with dispersion span 0.04 eV, or 20% of r²SCAN+rVV10's value.", "zero_point_term_to_add_eV": {"r²SCAN+rVV10": 0.0}}, {"quantity": "largest rise", "definition": "Each method's own largest rise from one state to a later one, between the reactants and the products, among the states that it calculated. In r²SCAN+rVV10 it's from the path's start to the saddle.", "eV": {"r²SCAN+rVV10": 0.68, "HSE06-D3(BJ)": 0.74, "rev-vdW-DF2": 0.56, "RPBE": 0.84}, "agreement": "The slab's 3 methods with dispersion span 0.18 eV, or 26% of r²SCAN+rVV10's value.", "zero_point_term_to_add_eV": {"r²SCAN+rVV10": -0.04}}, {"quantity": "adsorption energy", "definition": "The energy of the path's start less that of the reactants apart. It's negative where the gas binds, before it reacts. Only places near the reacting sites were searched.", "eV": {"r²SCAN+rVV10": -0.44, "HSE06-D3(BJ)": -0.48, "rev-vdW-DF2": -0.31, "RPBE": 0.11}, "agreement": "The slab's 3 methods with dispersion agree on the sign, and span 0.17 eV, or 39% of r²SCAN+rVV10's value. RPBE, without dispersion, has the opposite sign to r²SCAN+rVV10.", "zero_point_term_to_add_eV": {"r²SCAN+rVV10": 0.03}}, {"quantity": "reaction energy", "definition": "The energy of the path's end less that of the reactants apart. It's negative where the step releases energy. The product is the minimum in which this path ends, and may not be the lowest.", "eV": {"r²SCAN+rVV10": 0.04, "HSE06-D3(BJ)": 0.08, "rev-vdW-DF2": 0.04, "RPBE": 0.59}, "agreement": "The slab's 3 methods with dispersion agree on the sign, and span 0.04 eV. RPBE, without dispersion, has the same sign as r²SCAN+rVV10.", "zero_point_term_to_add_eV": {"r²SCAN+rVV10": -0.01}}, {"quantity": "reaction energy to the lowest product found", "definition": "The energy of the same bond's splitting, to the lowest product of a separate search over sites and conformers, which a learned potential proposed and DFT relaxed. No path to that product was calculated. This case's series take this value. In it P61 is bonded to F63, F64 and As55; F62 is bonded to In49.", "eV": {"r²SCAN+rVV10": -0.05, "HSE06-D3(BJ)": -0.08, "rev-vdW-DF2": -0.01, "RPBE": 0.48}, "agreement": "The slab's 3 methods with dispersion agree on the sign, and span 0.07 eV. RPBE, without dispersion, has the opposite sign to r²SCAN+rVV10."}], "rate_constants": {"about": "log₁₀ of rates in s⁻¹ over one saddle at one site, by harmonic transition-state theory. Each takes its method's energies, and r²SCAN+rVV10's quantum vibrations of the atoms that the zero-point terms cover, with those under 50 cm⁻¹ raised to that. The spread is that of the methods with dispersion. It isn't the whole error, since tunnelling, other paths, anharmonic motion and the other atoms' entropy are left out. None is given where a barrier is too low for the theory, or from a molecule that the method binds by under 3kT. They haven't been checked against measurements, and aren't rates of growth or etching.", "tables": [{"of": "From the gas over the saddle. It's for a free site and an ideal gas at 1 Torr, and holds while adsorbed molecules mostly desorb again. None is given where they would mostly fill the site. ", "rates": [{"celsius": 25, "log10_per_second": {"r²SCAN+rVV10": -3.4, "HSE06-D3(BJ)": -3.7, "rev-vdW-DF2": -3.7, "RPBE": -13.6}, "spread_in_decades": 0.3}, {"celsius": 250, "log10_per_second": {"r²SCAN+rVV10": -1.3, "HSE06-D3(BJ)": -1.5, "rev-vdW-DF2": -1.5, "RPBE": -7.2}, "spread_in_decades": 0.2}, {"celsius": 600, "log10_per_second": {"r²SCAN+rVV10": 0.0, "HSE06-D3(BJ)": -0.2, "rev-vdW-DF2": -0.2, "RPBE": -3.5}, "spread_in_decades": 0.2}]}, {"of": "From the path's start over the saddle. The molecule can desorb instead, so this doesn't rank gases by how readily they react. ", "rates": [{"celsius": 25, "log10_per_second": {"r²SCAN+rVV10": 0.9, "HSE06-D3(BJ)": 0.0, "rev-vdW-DF2": 2.9, "RPBE": null}, "spread_in_decades": 2.9}, {"celsius": 250, "log10_per_second": {"r²SCAN+rVV10": 5.7, "HSE06-D3(BJ)": 5.1, "rev-vdW-DF2": 6.8, "RPBE": null}, "spread_in_decades": 1.7}, {"celsius": 600, "log10_per_second": {"r²SCAN+rVV10": 8.2, "HSE06-D3(BJ)": 7.9, "rev-vdW-DF2": 8.9, "RPBE": null}, "spread_in_decades": 1.0}]}, {"of": "Backwards from the path's end over the saddle.", "rates": [{"celsius": 25, "log10_per_second": {"r²SCAN+rVV10": 8.9, "HSE06-D3(BJ)": 9.2, "rev-vdW-DF2": 8.5, "RPBE": 8.0}, "spread_in_decades": 0.7}, {"celsius": 250, "log10_per_second": {"r²SCAN+rVV10": 10.3, "HSE06-D3(BJ)": 10.5, "rev-vdW-DF2": 10.1, "RPBE": 9.9}, "spread_in_decades": 0.4}, {"celsius": 600, "log10_per_second": {"r²SCAN+rVV10": 11.1, "HSE06-D3(BJ)": 11.2, "rev-vdW-DF2": 11.0, "RPBE": 10.8}, "spread_in_decades": 0.2}]}]}, "notes": ["The first search's path had its top at +0.24 eV from the reactants apart in r²SCAN+rVV10, and a saddle at which none of the step's bonds was clearly changing. So the search was repeated from another seed. That gave a path whose saddles and end reach +0.24 eV, and whose end, which may be no minimum or may have reacted further, lies at +0.04 eV. It was less sound or not clearly better, so this record gives the first. The first's end lies at +0.04 eV."], "states": {"about": "All of these are r²SCAN+rVV10's, unless a key names another method. An atom's number is its place in the cell, and a bonded neighbour is any atom within about 1.3 times the sum of the covalent radii, which at a saddle can be a mere contact. Energies count from the surface before the step, with any arriving gas far away. An imaginary wavenumber is from DFT's curvature along a direction that the optimiser's model gave, so its size is roughly a lower limit. A slab's gap and edges are those of the whole thin slab at its k-points, surface states and underside included, so they aren't the material's own. Those points omit Γ, so they can overstate even the slab's gap, and serve only to compare states. Where a molecule has no bound empty level, its LUMO is a state of its box. The dipole is the whole cell's, and is positive where its positive end is on top. Bader's charges are from VASP's smooth valence density, in basins that critic2 found, and in tests lay up to 0.23 e from those of our DFT code (about 6% of Si's, and 10% of H's). ", "in_order": [{"state": "the surface before the step", "is": "a minimum", "bonded_neighbours_Å": {"In49": "As43 2.60, As55 2.61, As59 2.61"}, "bader_charges_e": {"In49": 0.72}, "gap_eV": {"r²SCAN+rVV10": 1.68, "HSE06-D3(BJ)": 1.99}, "band_edges_from_the_vacuum_eV": {"r²SCAN+rVV10": {"highest_filled": -5.4, "lowest_empty": -3.72}, "HSE06-D3(BJ)": {"highest_filled": -5.54, "lowest_empty": -3.55}}, "dipole_e_Å": 0.0}, {"state": "the arriving gas", "is": "a molecule of PF₃", "lengths_Å": {"F62–P61": 1.57}, "bonded_neighbours_Å": {"P61": "F62 1.57, F63 1.57, F64 1.57", "F62": "P61 1.57"}, "bader_charges_e": {"P61": 2.4, "F62": -0.8}, "homo_lumo_gap_eV": {"r²SCAN+rVV10": 7.1, "HSE06-D3(BJ)": 8.04}}, {"state": "the path's start", "is": "a minimum", "energy_eV": -0.44, "lengths_Å": {"F62–P61": 1.56, "In49–F62": 3.69}, "bonded_neighbours_Å": {"In49": "As43 2.60, As59 2.63, As55 2.63, P61 3.00", "P61": "F63 1.56, F64 1.56, F62 1.56, In49 3.00", "F62": "P61 1.56"}, "bader_charges_e": {"In49": 0.74, "P61": 2.39, "F62": -0.79, "sum over the atoms from the gas": -0.01}, "gap_eV": {"r²SCAN+rVV10": 1.69, "HSE06-D3(BJ)": 2.0}, "dipole_e_Å": 0.03, "other_bonds_since_the_reactants": "In49–P61 formed"}, {"state": "the saddle", "is": "a saddle", "energy_eV": 0.24, "lengths_Å": {"F62–P61": 2.56, "In49–F62": 2.03}, "bonded_neighbours_Å": {"In49": "F62 2.03, As59 2.64, As55 2.64, As43 2.70", "P61": "F63 1.59, F64 1.60, As56 2.39", "F62": "In49 2.03"}, "bader_charges_e": {"In49": 1.06, "P61": 1.75, "F62": -0.76, "sum over the atoms from the gas": -0.63}, "gap_eV": {"r²SCAN+rVV10": 1.67, "HSE06-D3(BJ)": 2.0}, "dipole_e_Å": -0.3, "other_bonds_since_the_reactants": "As56–P61 formed"}, {"state": "the path's end", "is": "a minimum", "energy_eV": 0.04, "lengths_Å": {"F62–P61": 2.51, "In49–F62": 2.06}, "bonded_neighbours_Å": {"In49": "F62 2.06, As43 2.64, As55 2.64, As59 2.67", "P61": "F64 1.60, F63 1.61, As56 2.41", "F62": "In49 2.06"}, "bader_charges_e": {"In49": 1.05, "P61": 1.71, "F62": -0.77, "sum over the atoms from the gas": -0.7}, "gap_eV": {"r²SCAN+rVV10": 1.67, "HSE06-D3(BJ)": 2.01}, "dipole_e_Å": -0.15, "other_bonds_since_the_reactants": "As56–P61 formed"}]}, "structures": {"about": "Positions in Å of the reacting groups and the atoms that hold them, with the vacuum along +z. The minima and saddles are r²SCAN+rVV10's. The slab is periodic in its plane, so two bonded atoms may be printed a cell apart.", "the path's start": "As43 4.31 -1.56 12.67; In49 4.30 0.34 14.46; As55 6.44 1.72 15.13; As56 6.44 -4.35 15.12; As59 2.16 1.69 15.15; P61 4.85 -1.23 16.95; F62 4.44 -0.25 18.10; F63 4.35 -2.56 17.60; F64 6.37 -1.36 17.28", "the saddle": "As43 4.30 -1.45 12.82; In49 4.31 0.34 14.84; As55 6.47 1.82 15.17; As56 6.46 -4.72 14.77; As59 2.13 1.79 15.16; P61 5.70 -3.04 16.29; F62 4.40 -0.85 16.49; F63 6.33 -3.55 17.66; F64 6.83 -1.95 16.00", "the path's end": "As43 4.27 -1.48 12.64; In49 4.41 0.12 14.74; As55 6.46 1.72 15.18; As56 6.41 -4.56 14.78; As59 2.24 1.62 15.20; P61 6.49 -3.15 16.73; F62 4.74 -1.54 15.91; F63 7.72 -3.96 17.38; F64 7.41 -1.99 16.13"}, "notes_on_the_results": {"doubts": ["At the saddle none of the step's own bonds is clearly forming or breaking: each is either well beyond a bond's length or little changed by the unstable mode, in which F63 moves most. So it's either a very loose saddle or that of another motion on the way, such as a group's turning. Values that rest on it are this path's, and a better path may lie lower."]}, "run_times": ["search for the step's paths with the learned potential PET-MAD and D3(BJ), 2 runs (64 atoms): 888 to 1,855 s each on 16 vCPUs (AMD EPYC).", "starts for a second search with the learned potential PET-MAD and D3(BJ), 2 runs (64 atoms): 153 to 191 s each on 8 vCPUs (AMD EPYC).", "searches for saddles and their ends with a learned potential, and not DFT, 2 runs (64 atoms): 31 to 37 s each on one shared H100.", "single points on a second search's paths with the learned potential PET-MAD and D3(BJ), 2 runs (64 atoms): 29 to 42 s each on 4 vCPUs (AMD EPYC, Intel Xeon).", "r²SCAN+rVV10 relaxation in VASP, with the learned potential PET-MAD choosing the steps, 11 runs (60 to 64 atoms): 586 to 3,154 s each on 32 vCPUs (AMD EPYC, Intel Xeon).", "r²SCAN+rVV10 single point in VASP, after a rough start in RPBE, 17 runs (60 to 64 atoms): 585 to 3,165 s each on 32 vCPUs (AMD EPYC, Intel Xeon).", "r²SCAN+rVV10 relaxation of a molecule in VASP, with the learned potential PET-MAD choosing the steps (4 atoms): 199 s on 8 vCPUs (Intel Xeon).", "r²SCAN+rVV10 single point of a molecule in VASP, after a rough start in RPBE (4 atoms): 167 s on 8 vCPUs (AMD EPYC).", "r²SCAN+rVV10 search for saddles and their ends in VASP, with the learned potential PET-MAD choosing the steps, 2 runs (64 atoms): 20,355 to 20,514 s each on 32 vCPUs (AMD EPYC).", "rev-vdW-DF2 single point in VASP, after a rough start in RPBE, 8 runs (60 to 64 atoms): 818 to 1,279 s each on 32 vCPUs (AMD EPYC, Intel Xeon).", "RPBE single point in VASP, after a rough start in RPBE, 8 runs (60 to 64 atoms): 495 to 862 s each on 32 vCPUs (AMD EPYC, Intel Xeon).", "HSE06-D3(BJ) single point in VASP, after a rough start in RPBE, 8 runs (60 to 64 atoms): 2,916 to 7,768 s each on 32 vCPUs (AMD EPYC, Intel Xeon).", "rev-vdW-DF2 single point of a molecule in VASP, after a rough start in RPBE (4 atoms): 34 s on 8 vCPUs (AMD EPYC).", "RPBE single point of a molecule in VASP, after a rough start in RPBE (4 atoms): 20 s on 8 vCPUs (AMD EPYC).", "HSE06-D3(BJ) single point of a molecule in VASP, after a rough start in RPBE (4 atoms): 28 s on 8 vCPUs (AMD EPYC).", "r²SCAN+rVV10 force constants by finite differences in VASP, 7 runs (60 to 64 atoms): 5,836 to 12,867 s each on 32 vCPUs (AMD EPYC, Intel Xeon).", "r²SCAN+rVV10 force constants by finite differences in VASP (4 atoms): 601 s on 8 vCPUs (AMD EPYC)."]}